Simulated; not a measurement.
{"formula": "KOs2O6", "space_group": "P-1", "property": "Bader charges", "method": {"name": "r²SCAN, with Bader's analysis of the density", "program": "our DFT code", "known_error": "In our tests on over 100 crystals, our DFT code's and VASP's mean charges of an element differed by 0.01 e in the median, and by about 0.3 e at most, in perchlorates, where our DFT code's match a calculation with all the electrons."}, "notes": ["Sites are numbered by element in the order of the structure's list, and are given only where an element's atoms differ by 0.05 e or more.", "A Bader charge is not an oxidation state: in a salt it's usually smaller, and in an alloy it also counts how the atoms share the space.", "Our own script averages the atoms' charges, and gives any maximum of the density on a bond between two like atoms of a non-metal or metalloid to those atoms.", "Electrons between the atoms, as in an electride, count as an atom's unless the density has a maximum there.", "The values leave out spin–orbit coupling.", "The remaining notes are on the crystal's structure and ground state.", "Without a U, r²SCAN can turn an insulating oxide or halide with moments into a metal.", "The magnetic orders were compared without spin–orbit coupling, which is strong on Os, and can change which is lowest.", "r²SCAN can give a metal moments that are too large, or that the real one lacks, and can choose the wrong order."], "values": {"mean_charges_e": {"K": 0.89, "Os": 2.41, "O": -0.95}, "charges_of_unlike_sites_e": {"Os1": 2.31, "Os2": 2.52, "O1": -0.94, "O2": -0.93, "O3": -1.0, "O4": -0.96, "O5": -0.95, "O6": -0.93}, "mean_basin_volumes_Å3": {"K": 17.7, "Os": 10.2, "O": 12.2}}, "structure": {"cell": {"a": 5.605, "b": 6.441, "c": 7.255, "alpha": 65.43, "beta": 70.27, "gamma": 75.56}, "sites": [["K", "2i", 0.1908, 0.2013, 0.3905], ["Os", "2i", 0.1846, 0.8586, 0.952], ["Os", "2i", 0.3669, 0.4127, 0.7368], ["O", "2i", 0.0141, 0.3898, 0.8741], ["O", "2i", 0.0996, 0.9796, 0.1749], ["O", "2i", 0.3034, 0.7181, 0.7377], ["O", "2i", 0.3006, 0.5424, 0.4629], ["O", "2i", 0.379, 0.1087, 0.7582], ["O", "2i", 0.4865, 0.6885, 0.0398]], "relaxed_in": "r²SCAN", "starting_structure": "a calculated one from the Materials Project"}, "ground_state": {"method": "r²SCAN", "program": "our DFT code", "energy_above_hull_meV_per_atom": 0, "magnetic_order": "antiferromagnetic"}, "notes_on_the_results": {"notes": ["The remaining notes are on the crystal's structure and ground state.", "Spin–orbit coupling takes the ground state's largest spin moment from 0.39 to 0.19 μB."]}, "run_times": {"this_property": ["Our DFT code, r²SCAN single point with Bader charges (36 atoms, 240 k-points, spin-polarised): 3.5 min on 16 vCPUs (AMD EPYC)."]}}